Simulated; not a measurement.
{"formula": "PuNi4Au", "space_group": "F-43m", "property": "relaxed structure and formation energy", "method": {"name": "r²SCAN", "program": "dft", "known_error": "On compounds of Pa to Cm in our tests, with or without rVV10, it missed over 50 measured formation enthalpies by 0.07 to 0.08 eV per atom and 147 volumes by 2.2% on average."}, "notes": ["A learned potential took the relaxation's first steps, and DFT finished it. No distortion of lower symmetry was looked for, except any that an order of spins or orbitals brings, so the crystal may be unstable against one.", "The values with spin–orbit coupling rest on a further run, with no atom moved and the spins started along c. All the others leave it out. With Pa to Cm we haven't tested the coupling's effect on the formation energy against measurement, and it can differ much between functionals and between programs.", "The hull is built from a list of measured and predicted phases of these elements, in the same method. Most of those were relaxed by a learned potential and then loosely by DFT, which in a few left the potential's cell as it was.", "In our tests the cohesive energies of 22 transition metals missed by 0.4 eV per atom on average, and a compound carries its elements' errors in proportion.", "In our tests the cohesive energies of Th to Cm missed by up to 1 eV per atom.", "The density takes Pu's mass number as 244.", "The states at the Fermi level are averaged over about 0.1 eV.", "Our list of phases has no other structure of this formula, so none was compared.", "A partly filled 5f shell has several states in r²SCAN, and a calculation can end in one that is up to 0.1 eV per atom above the lowest, with another gap and another ranking of the magnetic orders. In our tests, r²SCAN's volumes for metals with moments on plutonium ran from 6% too small to 10% too large.", "The moments on plutonium are the spins alone, without the orbital moment, which opposes the spin and is usually as large or larger. The real moments on plutonium, and their order, may be quite different, and in many such metals they vanish. With five 5f electrons plutonium's real moment is about 1 μB at most, and with six it is zero, so a larger spin here doesn't mean a larger real moment.", "Plutonium has no stable isotope, so this crystal is radioactive.", "DFT can miss strong correlation in the 5f bands of plutonium, so the real states at the Fermi level may be quite different.", "r²SCAN can give a metal moments that are too large, or that the real one lacks, and can choose the wrong order."], "caution": "Some of these results are doubtful; see the notes after them.", "values": {"formation_energy_eV_per_atom": -0.268, "energy_above_hull_meV_per_atom": 8, "cohesive_energy_eV_per_atom": 4.48, "band_gap_eV": 0.0, "states_at_fermi_level_per_eV_per_atom": 0.54, "unenhanced_sommerfeld_coefficient_mJ_per_K2_per_mol_of_atoms": 1.27, "density_g_per_cm3": 13.38, "volume_Å3_per_atom": 13.97, "magnetic_order": "ferrimagnetic", "kind_of_order_is_decided_in_this_method": true, "net_moment_μB_per_formula_unit": 3.24, "formation_energy_with_spin_orbit_eV_per_atom": -0.297, "band_gap_with_spin_orbit_eV": 0.0, "states_at_fermi_level_with_spin_orbit_per_eV_per_atom": 0.71, "dimensions_of_bonding": 3, "is_polar": false, "nearest_neighbours_Å": {"Ni–Ni": 2.44, "Ni–Au": 2.88, "Pu–Ni": 2.88}, "neighbours": {"Pu": "12 Ni at 2.88 Å and 4 Au at 3.01 Å", "Ni": "6 Ni (3 at 2.44 and 3 at 2.47 Å), 3 Au at 2.88 Å and 3 Pu at 2.88 Å [icosahedron]", "Au": "12 Ni at 2.88 Å and 4 Pu at 3.01 Å"}, "lowest_mixture_of_other_formulas": [{"formula": "PuNi5", "space_group": "P6/mmm", "share_of_atoms": 0.5, "formation_energy_eV_per_atom": -0.219}, {"formula": "PuAu2", "space_group": "P6/mmm", "share_of_atoms": 0.25, "formation_energy_eV_per_atom": -0.664, "structure_is_by_analogy": true}, {"formula": "Ni", "share_of_atoms": 0.25}], "energy_above_that_mixture_meV_per_atom": 8}, "structure": {"cell": {"a": 6.948}, "sites": [["Pu", "4a", 0, 0, 0], ["Ni", "16e", 0.6243, 0.6243, 0.6243], ["Au", "4c", 0.25, 0.25, 0.25]], "relaxed_in": "r²SCAN", "before_relaxation": {"source": "a calculated one from the Alexandria database", "space_group": "F-43m", "cell": {"a": 7.006}, "sites": [["Pu", "4a", 0, 0, 0], ["Ni", "16e", 0.6245, 0.6245, 0.6245], ["Au", "4c", 0.25, 0.25, 0.25]]}}, "notes_on_the_results": {"notes": ["The formation energy is relative to distorted δ-Pu (not its usual form, antiferromagnetic in r²SCAN, unlike the real metal), ferromagnetic fcc Ni and fcc Au.", "The relaxed crystal is itself among the listed phases, one from Alexandria.", "Spin–orbit coupling's change in the states at the Fermi level is so large that it may come from a sharp peak in the density of states, and is then unreliable."]}, "run_times": {"relaxation_and_ground_state": ["The learned potential PET-OMat, first guess at the structure, which DFT may not use (6 atoms): 11 s on 4 vCPUs (AMD EPYC).", "r²SCAN single point, 7 runs (spin-polarised): from 28 s (6 atoms, 5×5×5 k-mesh) to 2.6 min (6 atoms, 10×10×10 k-mesh) on 4 vCPUs (Intel Xeon), summing to 9.5 min.", "r²SCAN single point, 5 runs (spin-polarised): from 63 s (12 atoms, 500 k-points) to 4.4 min (24 atoms, 245 k-points) on 16 vCPUs (Intel Xeon), summing to 12 min.", "r²SCAN relaxation (6 atoms, 8×8×8 k-mesh, spin-polarised, 5 steps): 2.3 min on 4 vCPUs (Intel Xeon).", "r²SCAN relaxation, 3 runs (spin-polarised): from 2.8 min (12 atoms, 256 k-points, 6 steps) to 15 min (24 atoms, 147 k-points, 9 steps) on 16 vCPUs (Intel Xeon), summing to 23 min.", "r²SCAN single point with band energies (6 atoms, 10×10×10 k-mesh, bands at 219 k-points, spin-polarised): 31 s on 16 vCPUs (AMD EPYC).", "r²SCAN single point with density of states (6 atoms, 6×6×6 k-mesh, 12×12×12 k-mesh for the density of states, spin-polarised): 92 s on 4 vCPUs (Intel Xeon).", "r²SCAN+SOC single point with density of states (6 atoms, 6×6×6 k-mesh, 12×12×12 k-mesh for the density of states): 76 s on 16 vCPUs (Intel Xeon).", "Together these used 11 vCPU-hours."]}}